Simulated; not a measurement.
{"molecule": "RhBr(CO)2", "what": "The cross section and rate for the ionisation of bromodicarbonylrhodium by electrons, with its polarisability, in the gas", "formula": "C2BrO2Rh", "ligands": {"CO": "carbonyl"}, "about": "Each species is calculated as one molecule in vacuum, in its lowest form found. Molecules are chosen to fill series, and some have never been made.", "series": ["The ions of MBr(CO)2, in the gas", "The ions of Rh(CO)2X, in the gas", "The ions of RhBr(CO)ₙ, in the gas"], "method": {"structure": "The lowest form found of the neutral, a singlet, from starts that the learned potential OrbMol-v2 proposed. It was relaxed in ωB97X-D3(BJ), in PySCF.", "cross_section": "The binary-encounter-Bethe (BEB) model of Kim and Rudd (Phys. Rev. A 50, 3954), a formula with no fitted constant, on the binding and kinetic energies of Hartree–Fock orbitals from PySCF 2.15.1. Those are in def2-TZVP. The level with the largest share (65%) of the orbital that ωB97X-D3(BJ)'s ion lacks is moved to ωB97M-V's vertical ionisation energy, as is any that lies above that, and the others keep Hartree–Fock's energies, which are often too deep. The rates depend strongly on those levels, so they're rougher than the peak. It's the total over all the ions that a collision gives, but leaves out excitation followed by autoionisation. Orbitals of like energies are listed together. Atoms beyond Ne have that basis uncontracted, and SBKJC core potentials, after Huo and Kim (Chem. Phys. Lett. 319, 576). Ionisation from those cores is left out.", "on_G₀W₀'s_levels": "The same sum, on ωB97X-D3(BJ)'s orbitals in that basis, with their binding energies from PySCF's G₀W₀ (density-fitted, by analytic continuation), and with no level moved. Each estimates a band of the photoelectron spectrum, without spin–orbit coupling, though beyond about 20 eV a real band often breaks up into satellites. Levels that DFT puts deeper than 40 eV only keep DFT's energies, and are marked so. A level's make-up is Löwdin's, in the free atoms' orbitals.", "dipole_and_polarisability": "ωB97M-V without its VV10 term, in PySCF, with all electrons in x2c-TZVPPall and diffuse functions. The polarisability is the electronic part alone, from the dipole in small static fields."}, "checks_against_measurements": ["On 1 measured peak cross section of a transition metal's compound, BEB on Hartree–Fock's levels is off by 0.30 Å² (2.0%), but that is too few to judge. BEB on G₀W₀'s levels is off by 9.7%.", "The rates, and the cross sections away from the peak, aren't checked.", "On 23 measured first photoelectron bands of transition metals' compounds (mostly closed shells), G₀W₀ is off by a mean of 0.25 eV (2.6%) and at most 0.7 eV, which passes the limit of 5% that was set beforehand. Their deeper levels aren't checked.", "On 16 measured polarisabilities (of hydrides, halides, three metallocenes and OsO4), ωB97M-V is off by a mean of 0.31 Å³ (3.6%), which passes the limit of 6% that was set beforehand, as do its trends. It had no case like this one, so this counts as unchecked."], "vertical_ionisation_energy_eV": {"ωB97M-V": 9.37, "PBE0-D3(BJ)": 9.34, "r²SCAN-D4": 9.29, "B2GP-PLYP-D3(BJ)": 9.58, "CCSD(T)": 9.49}, "Hartree–Fock_orbitals_[binding_eV,kinetic_eV,electrons]": [[9.9, 27.2, 2], [10.1, 24.1, 2], [11.0, 47.9, 2, "moved to the ionisation energy"], [11.9, 41.9, 2], [12.6, 71.0, 2], [13.0, 61.9, 2], [14.1, 65.1, 2], [18.3, 54.1, 4], [18.9, 53.0, 6], [19.7, 52.5, 2], [23.1, 68.4, 4], [26.6, 14.1, 2], [42.2, 78.0, 4], [65.8, 64.7, 6], [103.2, 43.2, 2], [310.9, 436.1, 4], [563.2, 794.4, 4]], "BEB_cross_section_Å²": {"10 eV": 0.0831, "12 eV": 0.922, "15 eV": 2.57, "20 eV": 5.1, "30 eV": 9.22, "50 eV": 12.8, "70 eV": 13.8, "100 eV": 13.7, "200 eV": 11.3, "500 eV": 6.86, "1000 eV": 4.23}, "its_peak": {"eV": 81, "Å²": 13.8}, "BEB_rate_coefficient_for_Maxwellian_electrons_m³_per_s": {"kT = 2 eV": {"value": 4.5e-16, "with_the_methods'_highest_and_lowest_ionisation_energies": [4.3e-16, 4.6e-16]}, "kT = 3 eV": {"value": 3.3e-15, "with_the_methods'_highest_and_lowest_ionisation_energies": [3.2e-15, 3.4e-15]}, "kT = 5 eV": {"value": 2e-14, "with_the_methods'_highest_and_lowest_ionisation_energies": [1.9e-14, 2e-14]}, "kT = 10 eV": {"value": 9.6e-14, "with_the_methods'_highest_and_lowest_ionisation_energies": [9.5e-14, 9.7e-14]}}, "on_G₀W₀'s_levels": {"G₀W₀_levels_[binding_eV,kinetic_eV,electrons,make-up]": [[9.4, 35.2, 2, "71% Br 4p, 21% Rh 4d"], [9.5, 38.7, 2, "57% Br 4p, 32% Rh 4d"], [9.7, 51.4, 2, "56% Rh 4d, 32% Br 4p"], [10.7, 71.2, 2, "86% Rh 4d"], [11.2, 30.1, 2, "72% Br 4p"], [11.2, 53.1, 2, "65% Rh 4d, 27% Br 4p"], [12.1, 60.0, 2, "66% Rh 4d"], [16.8, 54.8, 6, "58% O 2p, 27% C 2p"], [16.9, 52.8, 2, "62% O 2p, 31% C 2p"], [17.0, 59.6, 2, "32% O 2p, 25% Rh 4d"], [17.4, 53.2, 2, "48% O 2p, 31% C 2p"], [20.0, 66.4, 4, "40% O 2p, 26% C 2s"], [23.0, 14.4, 2, "91% Br 4s"], [35.9, 79.1, 4, "57% O 2s"], [57.1, 65.5, 2, "100% Rh 4p", "DFT's"], [58.5, 65.0, 4, "98% Rh 4p", "DFT's"], [91.4, 43.8, 2, "96% Rh 4s", "DFT's"], [284.2, 435.4, 4, "99% C 1s", "DFT's"], [526.2, 793.7, 4, "100% O 1s", "DFT's"]], "BEB_cross_section_Å²": {"10 eV": 0.187, "12 eV": 1.21, "15 eV": 3.18, "20 eV": 6.25, "30 eV": 11.0, "50 eV": 14.9, "70 eV": 15.9, "100 eV": 15.7, "200 eV": 12.8, "500 eV": 7.75, "1000 eV": 4.75}, "its_peak": {"eV": 78, "Å²": 15.9}, "BEB_rate_coefficient_for_Maxwellian_electrons_m³_per_s": {"kT = 2 eV": 5.7e-16, "kT = 3 eV": 4.2e-15, "kT = 5 eV": 2.4e-14, "kT = 10 eV": 1.2e-13}, "agreement": "Its first level, at 9.38 eV, is 1% below ωB97M-V's vertical ionisation energy without its spin–orbit shift. Its peak is 15% above that on Hartree–Fock's levels, and its rate at kT = 3 eV is 25% above theirs."}, "in_ωB97M-V": {"dipole_moment_D": 3.17, "mean_polarisability_Å³": 13.1}, "atoms_in_ωB97X-D3(BJ)_Å": "Rh 0.000 0.000 0.000; Br -0.398 -2.265 0.585; C -1.724 0.512 -0.172; O -2.813 0.810 -0.273; C 0.545 1.741 -0.447; O 0.870 2.794 -0.716", "run_times": ["ωB97X-D3(BJ) relaxations of a neutral species, with its vibrations, and its single points in four functionals and with spin–orbit coupling, and its ions at that structure, its Hartree–Fock orbitals and its dipole in small fields, in PySCF (6 atoms): 1,095 s on 8 vCPUs (AMD EPYC).", "a repeat of a neutral's Hartree–Fock orbitals, in PySCF (6 atoms): 13 s on 16 vCPUs (AMD EPYC).", "ωB97X-D3(BJ) single points of a neutral and its cation, with the neutral's Hartree–Fock orbitals and G0W0 levels, in PySCF (6 atoms): 78 s on 4 vCPUs (AMD EPYC)."]}